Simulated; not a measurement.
{"formula": "Fr2TlAlCl6", "space_group": "Fm-3m", "property": "spin–orbit splittings at the band edges", "method": {"name": "r²SCAN with spin–orbit coupling", "program": "dft", "known_error": "In our tests on 11 semiconductors with no atom heavier than tellurium, r²SCAN's split-off energies were typically 5% under the measured ones (in Carrier and Wei, arXiv:cond-mat/0403409), while its gaps are usually too narrow, and its spin splittings have had only one test against measurement (Sakano et al., arXiv:1205.3005)."}, "notes": ["The bands, and so the gap, were made self-consistent with spin–orbit coupling, with no atom moved.", "The crystal has an inversion, which with time reversal keeps every level twofold, so no band's spins are split.", "The remaining notes are on the crystal's structure and ground state.", "Nearly all the compounds of Fr from which the hull is built are copies of like elements' compounds, so a missing competing phase is likelier than usual.", "Without spin–orbit coupling, the gap in r²SCAN+rVV10 of a halide of Tl or Pb is typically about 10% too narrow.", "With spin–orbit coupling a gap in r²SCAN+rVV10 is usually too narrow, so it needn't be nearer the real one than the gap without."], "values": {"r²SCAN_gap_without_the_coupling_eV": 4.23, "r²SCAN_gap_with_the_coupling_eV": 4.02, "valence_top_at": "X", "conduction_bottom_at": "L", "valence_spin_splitting_meV": 0, "valence_spin_splitting_coefficient_α_eV_Å": 0, "conduction_spin_splitting_meV": 0, "conduction_spin_splitting_coefficient_α_eV_Å": 0}, "structure": {"cell": {"a": 10.713}, "sites": [["Fr", "8c", 0.25, 0.25, 0.25], ["Tl", "4a", 0, 0, 0], ["Al", "4b", 0.5, 0.5, 0.5], ["Cl", "24e", 0.2823, 0, 0]], "relaxed_in": "r²SCAN+rVV10", "starting_structure": "a guess, made by putting other elements into another crystal's structure, with its cell estimated from like compounds, by learned potentials and a fit to DFT's volumes"}, "ground_state": {"method": "r²SCAN+rVV10", "program": "dft", "energy_above_hull_meV_per_atom": 9, "magnetic_order": "none"}, "notes_on_the_results": {"notes": ["Without the coupling, the conduction edge at L has three levels within 1.76 eV. With it, the second pair of levels there lies 1.58 eV higher than the first, and the third 2.23 eV higher. The closest fit to one threefold level has a split-off energy of 1.02 eV. That doesn't count as a value, since levels so far apart may be unrelated, and fit by chance.", "Without the coupling, the valence edge isn't a threefold level that lies clear of the other bands, so it gets no split-off energy."]}, "run_times": {"this_property": ["r²SCAN single point, 2 runs (10 atoms): 5 s (3×3×3 k-mesh) and 9 s (5×5×5 k-mesh) on 4 vCPUs (Intel Xeon).", "r²SCAN single point with band energies, 2 runs (10 atoms, 3×3×3 k-mesh): 8 s (bands at 22 k-points) and 11 s (bands at 6 k-points) on 4 vCPUs (Intel Xeon).", "r²SCAN+SOC single point with band energies (10 atoms, 3×3×3 k-mesh, with a search for the band edges over many further k-points): 53 s on 16 vCPUs (Intel Xeon).", "Together these used 16 vCPU-minutes."]}}